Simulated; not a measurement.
{"formula": "LaCuBr4", "space_group": "C2/c", "property": "electric field gradients and quadrupole couplings", "method": {"name": "r²SCAN+rVV10", "program": "dft", "known_error": "In our tests on 74 crystals, 83 quadrupole couplings of various elements lay typically 10% from the measured ones, and within 25% four times in five, though small ones can be far off."}, "notes": ["The gradients are for atoms at rest. Vzz is the tensor's principal value of largest size. A coupling is the size of eQVzz/h, for the isotope's tabulated quadrupole moment Q (Stone, IAEA, INDC(NDS)-0833, 2021). A site's number counts its element's sites in the structure's order.", "The remaining notes are on the crystal's structure and ground state.", "r²SCAN binds monovalent Cu in halides too weakly against divalent Cu and the metal, by 0.3 to 0.5 eV for each Cu atom in our tests against measurement. So it makes the real CuCl, CuBr and CuI unstable, and halides with less Cu too stable.", "r²SCAN+rVV10 puts Cu's and Ag's filled d levels too high, so such a compound's gap is typically 1 to 2 eV too narrow, and can close."], "caution": "Some of these results are doubtful; see the notes after them.", "structure": {"cell": {"a": 8.178, "b": 12.959, "c": 7.753, "beta": 121.59}, "sites": [["La", "4e", 0, 0.1271, 0.25], ["Cu", "4e", 0, 0.8605, 0.25], ["Br", "8f", 0.0976, 0.2716, 0.5885], ["Br", "8f", 0.2321, 0.0392, 0.0365]], "relaxed_in": "r²SCAN+rVV10", "starting_structure": "a calculated one from the Alexandria database"}, "values": {"sites": {"La": {"Vzz_1e21_V_per_m2": 8.81, "asymmetry": 0.13, "isotope": "139La", "quadrupole_coupling_size_MHz": 43.9, "highest_NQR_line_MHz": 9.38}, "Cu": {"Vzz_1e21_V_per_m2": 1.55, "asymmetry": 0.49, "Vzz_axis": "at 78° to its shortest bond (to Br)", "isotope": "63Cu", "quadrupole_coupling_size_MHz": 8.22, "highest_NQR_line_MHz": 4.27}, "Br1": {"Vzz_1e21_V_per_m2": 12.7, "asymmetry": 0.83, "isotope": "79Br", "quadrupole_coupling_size_MHz": 95.0, "highest_NQR_line_MHz": 52.6}, "Br2": {"Vzz_1e21_V_per_m2": 11.7, "asymmetry": 0.88, "isotope": "79Br", "quadrupole_coupling_size_MHz": 87.5, "highest_NQR_line_MHz": 49.0}}}, "ground_state": {"method": "r²SCAN+rVV10", "program": "dft", "energy_above_hull_meV_per_atom": 46, "magnetic_order": "none"}, "notes_on_the_results": {"notes": ["By Löwdin's projections, Cu's d orbitals hold 9.86 electrons, and dxy + dx²−y² − (dxz + dyz)/2 − dz² is −0.03, with z along the axis of Vzz. These counts move charge from anions to cations, so they compare only between sites with like neighbours, and to about 0.03 electron. A positive imbalance makes Vzz more positive, but uneven p orbitals, which aren't counted, often outweigh it.", "Where the asymmetry is near 1, Vzz's sign and axis say little."]}, "run_times": {"this_property": ["r²SCAN+rVV10 single point with electric field gradients (12 atoms, 108 k-points): 18 s on 16 vCPUs (Intel Xeon).", "r²SCAN+rVV10 single point (12 atoms, 108 k-points): 17 s on 16 vCPUs (Intel Xeon).", "Together these used 9.3 vCPU-minutes."]}}